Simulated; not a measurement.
{"formula": "Sr2Ca", "space_group": "Cm", "property": "orbital make-up of the electronic states", "method": {"name": "r²SCAN, with Löwdin's projections of the states", "program": "our DFT code", "known_error": "In our tests on 61 crystals, our DFT code and VASP agreed within 0.05 eV on a centre and 1 point on a share nine times in ten, but another choice of orbitals often changes a share by 10 to 60% of itself, and typically moves a centre by 0.1 eV, or by 0.3 for an early metal's d and 0.7 for a metal's p."}, "notes": ["Our DFT code projects the states on free atoms' orbitals, made orthogonal by Löwdin's method, and our own script averages over energy, so counts and shares are approximate.", "Densities of states are of both spins, and are converged to about 5%, except beside narrow peaks and in dips. Those at the Fermi level are averaged over about 0.1 eV, so beside a steep edge they take in its tail.", "The rest of the states lies in shells that aren't named, such as most elements' outer s, or in no orbital, as between the atoms. Most metals' empty p shells aren't projected on, so their neighbours' counts and shares take in part of that weight.", "The empty d shells of Sr and Ca are projected on for the shares, and not for the counts.", "The d shells of Sr and Ca are wide enough to take in part of the neighbours' states, so their weight at the Fermi level can be too high."], "values": {"states_at_the_fermi_level_per_eV_per_atom": 0.35, "mean_states_per_eV_per_atom_in_ranges_from_the_fermi_level": {"−1.5 to 0 eV": 0.83, "−0.3 to 0 eV": 0.79, "0 to 0.3 eV": 0.75, "0 to 1.5 eV": 1.34}, "shares_at_the_fermi_level_percent": {"Sr 4d": 59, "Ca 3d": 19, "the rest": 21}, "states_at_the_fermi_level_per_eV_per_atom_of_its_element": {"Sr 4d": 0.31, "Ca 3d": 0.2}}, "structure": {"cell": {"a": 15.459, "b": 4.209, "c": 9.956, "beta": 105.16}, "sites": [["Sr", "2a", 0, 0, 0], ["Sr", "2a", 0.0534, 0, 0.6037], ["Sr", "2a", 0.3296, 0, 0.6661], ["Sr", "2a", 0.6701, 0, 0.3266], ["Ca", "2a", 0.3878, 0, 0.2677], ["Ca", "2a", 0.7252, 0, 0.9458]], "relaxed_in": "r²SCAN", "starting_structure": "a calculated one from the Alexandria database"}, "ground_state": {"method": "r²SCAN", "program": "our DFT code", "energy_above_hull_meV_per_atom": null, "magnetic_order": "ferrimagnetic"}, "notes_on_the_results": {"notes": ["This analysis names no shell of its elements.", "Within 1.5 eV of the Fermi level the density of states, per eV and atom and averaged over about 0.1 eV, is highest (1.85) at +0.60 eV. Within 1.5 eV of the Fermi level it is lowest (0.35) at the Fermi level.", "The remaining notes are on the crystal's structure and ground state.", "The spin density's absolute value adds up to 1.77 μB per formula unit, and the moments within atomic spheres, without their signs, to 0.11. Before it's relaxed, this state lies 39 meV per atom below the one without spin. DFT often gives a metal weak moments that the real one lacks, so this one's may not be real.", "The energy above the hull has no value, since the competing phases weren't searched for spins that no one atom holds, which could lower them too."]}, "run_times": {"this_property": ["Our DFT code, r²SCAN single point with density of states (6 atoms, 324 k-points, 1,792-point k-mesh for the density of states, spin-polarised): 71 min on 4 vCPUs (Intel Xeon).", "Our DFT code, r²SCAN single point with density of states (6 atoms, 324 k-points, 1,792-point k-mesh for the density of states, spin-polarised): 48 min on 16 vCPUs (Intel Xeon).", "Together these used 18 vCPU-hours."]}}